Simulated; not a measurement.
{"formula": "AuBr", "space_group": "I4_1/amd", "property": "lattice thermal conductivity", "of": {"temperature_K": 300}, "method": {"name": "harmonic phonons by finite displacements in r²SCAN+rVV10", "program": "Our DFT code for the forces and phonopy 4.13 for the interpolation, with our own scripts for the force constants and sums", "known_error": "In our tests of r²SCAN, 11 of 136 crystals with a measured structure had an imaginary mode, and in 7 crystals whose lowest mode was at 20i to 73i cm⁻¹, VASP's lay within 9 cm⁻¹ of it."}, "notes": ["Wavevectors q are in the reciprocal axes of the conventional cell.", "The values leave out spin–orbit coupling.", "The remaining notes are on the crystal's structure and ground state.", "A real form can lie above another if it is made at high pressure or temperature. DFT can also misrank two forms, as r²SCAN puts rutile above anatase, and hcp Co above bcc.", "In our tests on compounds of Rh, Ir, Pd, Pt or Au with oxygen or a halogen, the gap in r²SCAN+rVV10 was typically 30 to 50% narrower than HSE06's, which may itself be too wide.", "With spin–orbit coupling a gap in r²SCAN+rVV10 is usually too narrow, so it needn't be nearer the real one than the gap without."], "structure": {"origin_choice": 2, "cell": {"a": 6.946, "c": 9.143}, "sites": [["Au", "8c", 0, 0, 0], ["Br", "8e", 0, 0.25, 0.1848]], "relaxed_in": "r²SCAN+rVV10", "starting_structure": "a measured one from the Crystallography Open Database"}, "values": {"conductivity_W_per_m_K": null}, "ground_state": {"method": "r²SCAN+rVV10", "program": "our DFT code", "energy_above_hull_meV_per_atom": 34, "magnetic_order": "none"}, "notes_on_the_results": {"notes": ["No conductivity was calculated, since the Boltzmann equation needs every phonon to be real.", "There are imaginary modes at 1 of the 4 wavevectors that were calculated. The lowest calculated mode is 15i cm⁻¹ at the zone-boundary point q = (0, 0, 1). It has 100% of its kinetic energy on Br, and moves the atoms mostly perpendicular to c. Br moves furthest. So the crystal would probably distort at 0 K, unless zero-point motion prevents it. Heat can make such a structure stable, which harmonic phonons can't show.", "The remaining notes are on the crystal's structure and ground state.", "Another structure of this formula, a measured one (COD 1510610) in space group P4_2/ncm, lies 25 meV per atom below the crystal."]}, "run_times": {"this_property": ["Our DFT code, r²SCAN+rVV10 single point (8 atoms, 128 k-points): 10 s on 4 vCPUs (AMD EPYC).", "Our DFT code, r²SCAN+rVV10 single point, 21 runs: from 8 s (8 atoms, 128 k-points) to 24 s (16 atoms, 64 k-points) on 16 vCPUs, summing to 5.3 min.", "Our DFT code, r²SCAN DFPT permittivity and Born charges with their ground state (8 atoms, 75 k-points, further k-points of its own for the field's response): 23 s on 16 vCPUs (AMD EPYC).", "phonopy, phonon spectrum and thermal properties from given force constants (8 atoms): 2 s on 4 vCPUs (Intel Xeon).", "phonopy, phonon density of states from given force constants (8 atoms): 2 s on 4 vCPUs (Intel Xeon).", "Together these used 92 vCPU-minutes."]}}